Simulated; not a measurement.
{"formula": "TlF5", "space_group": "Cm", "property": "relaxed structure and formation energy", "method": {"name": "r²SCAN+rVV10", "program": "our DFT code", "known_error": "On layered crystals in our tests, it missed measured formation enthalpies by 0.08 eV per atom and volumes by 1.9% on average; but in 131 F-rich crystals, r²SCAN+rVV10, mostly without a U, made every volume smaller than the measured one, by 6% on average. Its competing phases and elements may have used any of our builds. Put on one zero, their energies agreed within 0.13 meV per atom in nine of ten, but about one magnetic run in fifty ended in another state."}, "notes": ["A learned potential took the relaxation's first steps, and DFT finished it. No distortion of lower symmetry was looked for, except any that an order of spins or orbitals brings, so the crystal may be unstable against one.", "The values with spin–orbit coupling rest on a further run, with no atom moved. All the others leave it out. In our tests on six compounds, our DFT code and VASP differed by 0.01 eV per atom on average in the coupling's effect on the formation energy.", "The hull is built from a list of measured and predicted phases of these elements, in the same method. Most of those were relaxed by a learned potential and then loosely by DFT, which in a few left the potential's cell as it was.", "Without spin–orbit coupling, which lowers free atoms of Tl, Pb, Bi and Po, the cohesive energy is too high.", "A label such as F1 counts that element's sites, in the structure's order.", "The formation energy is relative to hcp Tl and F₂ molecules.", "Our list of phases has no other structure of this formula, so none was compared.", "The gap of a halide in r²SCAN+rVV10 is typically 25 to 35% too narrow, by our tests."], "structure": {"cell": {"a": 7.962, "b": 3.218, "c": 6.996, "beta": 113.9}, "sites": [["Tl", "2a", 0, 0, 0], ["F", "2a", 0.025, 0, 0.5801], ["F", "2a", 0.3518, 0, 0.7888], ["F", "2a", 0.5102, 0, 0.2173], ["F", "2a", 0.7027, 0, -0.0015], ["F", "2a", 0.8354, 0, 0.4502]], "relaxed_in": "r²SCAN+rVV10", "before_relaxation": {"source": "a calculated one from the Alexandria database", "space_group": "Cm", "cell": {"a": 8.38, "b": 3.248, "c": 7.479, "beta": 118.33}, "sites": [["Tl", "2a", 0, 0, 0], ["F", "2a", 0.0215, 0, 0.5858], ["F", "2a", 0.3407, 0, 0.7908], ["F", "2a", 0.5173, 0, 0.2115], ["F", "2a", 0.6965, 0, 0.0009], ["F", "2a", 0.8282, 0, 0.4485]]}}, "values": {"formation_energy_eV_per_atom": -1.32, "energy_above_hull_meV_per_atom": 87, "cohesive_energy_eV_per_atom": 2.45, "band_gap_eV": 3.08, "gap_is_direct": false, "least_direct_gap_eV": 3.12, "density_g_per_cm3": 6.07, "volume_Å3_per_atom": 13.66, "magnetic_order": "none", "formation_energy_with_spin_orbit_eV_per_atom": -1.298, "band_gap_with_spin_orbit_eV": 3.09, "least_direct_gap_with_spin_orbit_eV": 3.13, "dimensions_of_bonding": 2, "is_polar": true, "nearest_neighbours_Å": {"F–F": 1.41, "Tl–F": 2.18}, "neighbours": {"Tl": "7 F at 2.18 to 2.36 Å", "F1": "1 F at 1.41 Å", "F2": "2 Tl at 2.18 Å (95° apart)", "F3": "2 Tl at 2.19 Å (94° apart)", "F4": "3 Tl (2 at 2.28 and 1 at 2.36 Å)", "F5": "1 F at 1.41 Å"}, "shortest_distances_of_other_pairs_Å": {"Tl–Tl": 3.22}, "lowest_mixture_of_other_formulas": [{"formula": "TlF3", "space_group": "Pnma", "share_of_atoms": 0.667, "formation_energy_eV_per_atom": -2.064, "structure_is_from": "the Materials Project"}, {"formula": "F2", "space_group": "Cmce", "share_of_atoms": 0.333, "formation_energy_eV_per_atom": -0.092, "structure_is_from": "the Materials Project"}], "energy_above_that_mixture_meV_per_atom": 87}, "notes_on_the_results": {"notes": ["Through its 7 F, Tl shares faces with 2 Tl, and corners with 4 Tl.", "The strongest bonds, judged by their lengths, form layers and separate F₂ groups, and the shortest contact between those is F–F at 2.41 Å.", "No moments survive from a start with parallel spins.", "The band gap is indirect, from the zone-boundary point k = (1, 0, 0) to a point near k = (0.1, 0, 0.18). The least direct gap lies at Γ. Here k is in the reciprocal axes of the conventional cell."]}, "run_times": {"relaxation_and_ground_state": ["The learned potential PET-MAD, first guess at the structure, which DFT may not use (6 atoms): 13 s on 4 vCPUs (AMD EPYC).", "Our DFT code, r²SCAN+rVV10 single point, 2 runs (6 atoms): 8 s (72 k-points) and 10 s (120 k-points, spin-polarised) on 4 vCPUs (Intel Xeon).", "Our DFT code, r²SCAN+rVV10 relaxation (6 atoms, 120 k-points, 9 steps): 22 s on 4 vCPUs (Intel Xeon).", "Our DFT code, r²SCAN+rVV10 relaxation (6 atoms, 480 k-points, 2 steps): 24 s on 16 vCPUs (Intel Xeon).", "Our DFT code, r²SCAN+rVV10 single point with band energies, 2 runs (6 atoms, 120 k-points): 8 s (bands at 23 k-points) and 25 s (bands at 218 k-points) on 4 vCPUs (Intel Xeon).", "Our DFT code, r²SCAN+rVV10+SOC single point with band energies (6 atoms, 72 k-points, bands at 12 k-points): 9 s on 4 vCPUs (Intel Xeon).", "Together these used 13 vCPU-minutes."]}}